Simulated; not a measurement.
{"formula": "Pd14BiSb", "space_group": "P4/mmm", "property": "band gap", "method": {"name": "HSE06, without phonons or spin–orbit coupling", "program": "dft", "known_error": "In our tests HSE06 closed several narrow gaps, of up to 0.3 eV, and an optical one of 0.75 eV. A zero can also be false where the real crystal has a lower symmetry."}, "values": {"band_gap_eV": 0.0, "band_gap_with_spin_orbit_eV": null}, "structure": {"cell": {"a": 5.762, "c": 7.599}, "sites": [["Pd", "1a", 0, 0, 0], ["Pd", "1c", 0.5, 0.5, 0], ["Pd", "2e", 0, 0.5, 0.5], ["Pd", "2f", 0, 0.5, 0], ["Pd", "8r", 0.2529, 0.2529, 0.2466], ["Bi", "1b", 0, 0, 0.5], ["Sb", "1d", 0.5, 0.5, 0.5]], "relaxed_in": "r²SCAN", "starting_structure": "a calculated one from the Alexandria database"}, "ground_state": {"method": "r²SCAN", "program": "dft", "energy_above_hull_meV_per_atom": 29, "band_gap_eV": 0.0, "band_gap_with_spin_orbit_eV": 0.0, "magnetic_order": "none"}, "notes_on_the_results": {"notes": ["HSE06 with spin–orbit coupling wasn't run, since so plain a metal would have no gap with it either."]}, "run_times": {"this_property": ["HSE06 single point with band energies (16 atoms, 64 k-points, bands at 6 k-points): 97 s on 16 vCPUs (Intel Xeon)."]}}